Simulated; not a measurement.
{"series": "on bare Pt(111): SiL₄ dissociates at its bond to L", "what_changes": "the ligand L", "about": "These values are gathered from the members' own records, and the series may have further members that aren't given here. A pair of members is compared in the methods that have both. The methods disagree on it if two put it in opposite orders, each by more than any stated margin, and it's otherwise too close to tell if one is within that margin. Signs are counted likewise. A percentage is null where the mean size is within the margin. Agreement between methods doesn't show that they're right.", "quantities": [{"quantity": "the largest rise on the whole way from the reactants to the products, any desorption included, in eV", "methods_and_checks": ["Plane-wave PAW DFT on slabs in the DFT code, with no zero-point terms. A learned potential proposed the structures, r²SCAN+rVV10 converged them, and any other method is a single point on those. This sort of step missed our check against measurements. Against 10 barriers from the gas to the dissociation of H₂, CH₄ and NH₃ on elemental metals, derived from experiments, r²SCAN+rVV10 was off by 0.34 eV on average (55% of their mean size), and too low in 9. Of 24 differences over 0.3 eV between those cases, r²SCAN+rVV10 had the right sign in 24, and was off by 0.26 eV (35%) on average. Most of the references are for a rigid face, where ours relaxes. That of H₂ on Ru is on the way in from the gas, where ours is a later saddle. No precursor was checked. RPBE has no dispersion term, so can put a state that dispersion binds, as it does a large adsorbed molecule, far too high. The methods' agreement is therefore also counted without it."], "members": [{"member": "Cl", "note": "Its own record lists a doubt.", "r²SCAN+rVV10": 0.02, "rev-vdW-DF2": 0.02, "RPBE": 1.21}, {"member": "H", "note": "No saddle was found. Its own record lists a doubt.", "r²SCAN+rVV10": 0.0}]}, {"quantity": "the reaction energy, in eV", "methods_and_checks": ["Plane-wave PAW DFT on slabs in the DFT code, with no zero-point terms. A learned potential proposed the structures, r²SCAN+rVV10 converged them, and any other method is a single point on those. This sort of step missed our check against measurements. Against 10 barriers from the gas to the dissociation of H₂, CH₄ and NH₃ on elemental metals, derived from experiments, r²SCAN+rVV10 was off by 0.34 eV on average (55% of their mean size), and too low in 9. Of 24 differences over 0.3 eV between those cases, r²SCAN+rVV10 had the right sign in 24, and was off by 0.26 eV (35%) on average. Most of the references are for a rigid face, where ours relaxes. That of H₂ on Ru is on the way in from the gas, where ours is a later saddle. No precursor was checked. RPBE has no dispersion term, so can put a state that dispersion binds, as it does a large adsorbed molecule, far too high. The methods' agreement is therefore also counted without it."], "members": [{"member": "Cl", "note": "Its own record lists a doubt.", "r²SCAN+rVV10": -1.83, "rev-vdW-DF2": -1.39, "RPBE": 0.14}, {"member": "H", "note": "Its own record lists a doubt.", "r²SCAN+rVV10": -1.98, "rev-vdW-DF2": -1.66, "RPBE": -1.03}], "agreement": {"margin": 0.03, "all methods but RPBE": {"on_each_member's_sign": {"agree": 2, "disagree": 0}, "on_each_pair's_order": {"agree": 1, "disagree": 0}}, "all methods": {"on_each_member's_sign": {"agree": 1, "disagree": 1}, "on_each_pair's_order": {"agree": 1, "disagree": 0}}, "rev-vdW-DF2 against r²SCAN+rVV10": {"on_each_member's_sign": {"agree": 2, "disagree": 0}, "on_each_pair's_order": {"agree": 1, "disagree": 0}, "mean_difference": 0.38, "mean_absolute_difference_as_percent_of_the_mean_size": 19.9, "mean_absolute_difference_in_changes_between_members_as_percent_of_their_mean_size": 80.0}, "RPBE against r²SCAN+rVV10": {"on_each_member's_sign": {"agree": 1, "disagree": 1}, "on_each_pair's_order": {"agree": 1, "disagree": 0}, "mean_difference": 1.46, "mean_absolute_difference_as_percent_of_the_mean_size": 76.6, "mean_absolute_difference_in_changes_between_members_as_percent_of_their_mean_size": 680.0}}}]}